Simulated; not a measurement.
{"title": "On fluorinated α-Al₂O₃(0001), with 10.2 F per nm², one Al atom takes 2 NH₃", "sort": "ligand addition", "process": "A model of a step in thermal atomic layer etching. Materials and reagents are varied systematically, so this pair needn't be a known or workable etch.", "surface": "fluorinated α-Al₂O₃(0001), with 10.2 F per nm². The reacting atom is one of the top Al atoms, chosen for its bonds to F. As prepared it has 2 O and 2 F as neighbours, of which 1 F is terminal. But the starting surface here is a rebuilt form that a search found, 0.97 eV below the prepared one in r²SCAN+rVV10, in which the Al atom has moved 5.5 Å and has 3 F and 3 O as neighbours.", "notation": "Each energy is that of its equation's right side less the left, so it's negative where energy is released. What isn't in square brackets is a gas.", "series": [{"series": "On fluorides and fluorinated surfaces, a metal atom takes 2 NH₃", "what_changes": "the surface", "here": "fluorinated α-Al₂O₃(0001), with 10.2 F per nm²"}, {"series": "On surfaces of Al₂O₃ that end in a halide, a metal atom takes 2 NH₃", "what_changes": "the face or the site", "here": "fluorinated α-Al₂O₃(0001), with 10.2 F per nm²"}, {"series": "On fluorinated α-Al₂O₃(0001), with 10.2 F per nm², one Al atom takes 2 of a neutral base", "what_changes": "the ligand", "here": "NH₃"}, {"series": "On fluorinated α-Al₂O₃(0001), with 10.2 F per nm², one Al atom takes one NH₃ after another", "what_changes": "their number", "here": 2}], "method": {"slab": "The slab was cut from the bulk crystal, with 4 Al–O₃–Al layers, of which the lowest is held. Some of the top layer's O were each exchanged for two F, at places that were sought with the learned potential PET-MAD and ranked in r²SCAN+rVV10. Its back has the same ending, which is held too. For this record DFT relaxed all but the 42 held atoms of the slab's 154 (Al₅₆O₇₀F₂₈), in a periodic cell of 12.58 by 12.58 Å at 120° (1.37 nm²) that is 30 Å high.", "dft": "Plane-wave PAW DFT in our DFT code, with a cutoff of 570 eV (around which the plane waves fade out), the Γ point alone, Gaussian smearing of 0.02 eV and a dipole correction. Each gas is one molecule in a box, at the same cutoff. Structures were converged on r²SCAN+rVV10's own forces, to 0.03 eV/Å unless a doubt says otherwise, by our optimiser, in which a learned potential only chooses the next point. Each energy is then a single point with a search for lower electronic states, magnetic ones included. The values in HSE06-D3(BJ), rev-vdW-DF2, RPBE and ωB97M-V are such single points on r²SCAN+rVV10's structures, and not those methods' own minima or saddles. RPBE has no dispersion term, so can put a state that dispersion binds, as it does a large adsorbed molecule, far too high.", "search": "Each changed surface was searched with the potential PET-MAD-S 1.6, learned from r²SCAN without spin, with D3(BJ) added, in 432 to 672 relaxations from random starts, short hot dynamics, ligands placed anew and hops of anions. Only forms in which every ligand is whole and bonded to the reacting atom, and no other metal atom has moved by over 1.6 Å, were counted. Those counts include a deeper search, from new starts and with more moves of anions, for the starting surface, the surface with 1 NH₃ on its Al atom, the surface with 2 NH₃ on its Al atom and the surface without its Al atom and 3 F. The prepared surface stays the start unless DFT puts another form over 0.1 eV lower. A further search began from a form of the state before that DFT had relaxed. The vacancy was also searched without the limit on moves, which found nothing over 0.1 eV below the given form. More starts were then made from these states' forms and their relatives' (with other ligands, or more or fewer, on this slab or a like one), and most were first relaxed and ranked with a second learned potential. Such a start led DFT to the given form of [the starting surface] and [the surface without its Al atom and 3 F]. This record's counts and times leave out that ranking, and the starts that weren't kept. Molecules' shapes and spins were searched with the learned potential OrbMol-v2. DFT relaxed the lowest one or few of each, and its own lowest is given. A lower form may exist."}, "known_errors": ["This sort of step hasn't been checked against measurements on surfaces.", "A search with twice the effort and another seed led DFT to a form of one of the changed surfaces over 0.1 eV lower in 11 of 46 repeated cases (by up to 1.33 eV). Those repeats were made without any deeper search. On halides, slabs with 1.5 to 2.1 times the atoms changed 12 cases' energies by 0.076 eV on average (2.1% of their mean size), and by at most 0.22. VASP, on the same structures and where it found the same total moments, changed 26 cases' energies by 0.035 eV on average (1.3% of their mean size), and by at most 0.18. A finer k-mesh changed 24 cases' energies by 0.007 eV on average (0.2% of their mean size), and by at most 0.08.", "With two or more ligands on the atom, one search alone can miss a far lower form. ", "Molecules and crystals passed our check of the changes between like cases, against measured or tabulated enthalpies, which include the vibrations that these energies lack. r²SCAN+rVV10's mean errors, with their shares of the enthalpies' mean size, were 0.17 eV (5%) for 19 sublimations of halides, 0.10 eV (9%) for 13 gaseous dimers and adducts, 0.31 eV (33%) for 9 gas reactions that each exchange two to four F for Cl (half of it from InF₃ alone) and 0.33 eV (35%) for 4 reactions that form gaseous acetylacetonates. In the first two groups its values mostly lie above the enthalpies. On r²SCAN+rVV10's structures the four shares were 4, 8, 50 and 52% in HSE06-D3(BJ); 11, 10, 39 and 46% in rev-vdW-DF2; 43, 42, 41 and 53% in RPBE; 4, 5, 35 and 24% in ωB97M-V.", "Energies are electronic ones, extrapolated to no smearing, with no zero-point, thermal or entropy terms and no spin–orbit coupling. They hold for this slab and coverage, and the slab's size wasn't varied for this case.", "These are differences between minima. No barrier was calculated, nor any decomposition of the ligands, and each gas is the one written molecule, though some would condense or form larger ones."], "values": [{"quantity": "energy to take up the last ligand", "definition": "[the surface with 1 NH₃ on its Al atom] + NH₃ → [the surface with 2 NH₃ on its Al atom]", "eV": {"r²SCAN+rVV10": -1.04, "HSE06-D3(BJ)": -1.02, "rev-vdW-DF2": -0.96, "RPBE": -0.45, "ωB97M-V": -1.0}, "agreement": "The 4 methods with dispersion agree on the sign, and span 0.08 eV, or 8% of r²SCAN+rVV10's value. RPBE, without dispersion, has the same sign as r²SCAN+rVV10."}, {"quantity": "energy for the atom to leave with its ligands", "definition": "[the surface with 2 NH₃ on its Al atom] → [the surface without its Al atom and 3 F] + AlF₃(NH₃)₂", "eV": {"r²SCAN+rVV10": 4.67, "HSE06-D3(BJ)": 4.63, "rev-vdW-DF2": 4.19, "RPBE": 2.79, "ωB97M-V": 4.54}, "agreement": "The 4 methods with dispersion agree on the sign, and span 0.48 eV, or 10% of r²SCAN+rVV10's value. RPBE, without dispersion, has the same sign as r²SCAN+rVV10."}, {"quantity": "energy for the atom to leave as its plain halide", "definition": "[the starting surface] → [the surface without its Al atom and 3 F] + AlF₃", "eV": {"r²SCAN+rVV10": 4.46, "HSE06-D3(BJ)": 4.29, "rev-vdW-DF2": 3.89, "RPBE": 2.86, "ωB97M-V": 4.3}, "agreement": "The 4 methods with dispersion agree on the sign, and span 0.57 eV, or 13% of r²SCAN+rVV10's value. RPBE, without dispersion, has the same sign as r²SCAN+rVV10."}, {"quantity": "energy of the whole removal from this site", "definition": "[the starting surface] + 2 NH₃ → [the surface without its Al atom and 3 F] + AlF₃(NH₃)₂", "eV": {"r²SCAN+rVV10": 1.61, "HSE06-D3(BJ)": 1.57, "rev-vdW-DF2": 1.34, "RPBE": 0.75, "ωB97M-V": 1.59}, "agreement": "The 4 methods with dispersion agree on the sign, and span 0.27 eV, or 17% of r²SCAN+rVV10's value. RPBE, without dispersion, has the same sign as r²SCAN+rVV10."}], "notes": ["In the search for the surface with 1 NH₃ on its Al atom, the learned potential met a form 0.13 eV below its own lowest, in which a ligand was no longer bonded to the reacting atom, and which DFT didn't calculate. That form was passed over, so the state may be metastable.", "With 1 NH₃, 1 of the surface's own F has gone to a new site, and that state's energy includes this, on which the methods can differ much.", "In the search for the surface with 2 NH₃ on its Al atom, the learned potential met a form 0.70 eV below its own lowest, in which a ligand was no longer bonded to the reacting atom, and which DFT didn't calculate. That form was passed over, so the state may be metastable.", "With 2 NH₃, 2 of the surface's own F have gone to new sites, and that state's energy includes this, on which the methods can differ much."], "states": {"about": "All of these are r²SCAN+rVV10's, unless a key names another method. An atom's number is its place in the cell, and a bonded neighbour is any atom within about 1.3 times the sum of the covalent radii. A slab's gap and edges are those of the whole thin slab at its k-points, surface states and underside included, so they aren't the material's own. Where a molecule has no bound empty level, its LUMO is a state of its box. The dipole is the whole cell's, and is positive where its positive end is on top. Numbers differ from state to state. Positions are those of the reacting atom, its ligands and their bonded neighbours, or of the atoms around a vacancy, with the vacuum along +z.", "each": [{"state": "the starting surface", "formula": "Al₅₆O₇₀F₂₈", "other_starts_relaxed_by_dft_lie_higher_by_eV": [0.2, 0.27, 0.4, 0.97], "bonded_neighbours_Å": {"Al144": "F136 1.73, F149 1.85, F150 1.91, O127 1.89, O125 1.92, O121 1.93"}, "bonds_that_tie_it_to_the_surface_Å": {"Al144": [1.73, 1.85, 1.89, 1.91, 1.92, 1.93]}, "bader_charges_e": {"Al144": 2.62}, "gap_eV": {"r²SCAN+rVV10": 5.84, "HSE06-D3(BJ)": 6.89}, "band_edges_from_the_vacuum_eV": {"r²SCAN+rVV10": {"highest_filled": -8.89, "lowest_empty": -3.05}, "HSE06-D3(BJ)": {"highest_filled": -9.8, "lowest_empty": -2.9}}, "dipole_e_Å": 0.89, "positions_Å": "O121 10.51 3.51 14.92; O125 9.64 1.13 14.73; O127 12.09 1.51 14.76; F136 9.49 2.67 16.96; Al144 10.77 1.96 16.04; F149 10.54 0.27 16.77; F150 12.40 2.51 16.88"}, {"state": "the surface with 1 NH₃ on its Al atom", "formula": "Al₅₆NH₃O₇₀F₂₈", "other_starts_relaxed_by_dft_lie_higher_by_eV": [1.28, 1.49, 1.49, 1.8], "bonded_neighbours_Å": {"Al144": "F136 1.79, F152 1.91, O127 1.86, O125 1.93, O121 1.94, N155 1.97"}, "bonds_that_tie_it_to_the_surface_Å": {"Al144": [1.79, 1.86, 1.91, 1.93, 1.94]}, "ligands'_bonds_to_metal_atoms_Å": ["NH₃: N155–Al144 1.97"], "rise_from_its_starting_place_Å": 0.05, "bader_charges_e": {"Al144": 2.6, "N155": -1.3, "sum over the ligands": 0.06}, "gap_eV": {"r²SCAN+rVV10": 6.31, "HSE06-D3(BJ)": 7.34}, "dipole_e_Å": 1.39}, {"state": "the surface with 2 NH₃ on its Al atom", "formula": "Al₅₆N₂H₆O₇₀F₂₈", "other_starts_relaxed_by_dft_lie_higher_by_eV": [0.0, 0.02, 1.41, 1.42, 1.42, 1.46], "bonded_neighbours_Å": {"Al144": "F136 1.79, O127 1.85, O121 1.91, O125 2.13, N159 1.99, N155 2.04"}, "bonds_that_tie_it_to_the_surface_Å": {"Al144": [1.79, 1.85, 1.91, 2.13]}, "ligands'_bonds_to_metal_atoms_Å": ["NH₃: N155–Al144 2.04", "NH₃: N159–Al144 1.99"], "rise_from_its_starting_place_Å": 0.16, "bader_charges_e": {"Al144": 2.58, "N155": -1.27, "N159": -1.33, "sum over the ligands": 0.08}, "gap_eV": {"r²SCAN+rVV10": 6.36, "HSE06-D3(BJ)": 7.37}, "band_edges_from_the_vacuum_eV": {"r²SCAN+rVV10": {"highest_filled": -8.04, "lowest_empty": -1.67}, "HSE06-D3(BJ)": {"highest_filled": -8.93, "lowest_empty": -1.56}}, "dipole_e_Å": 1.64, "positions_Å": "O121 10.53 3.49 14.85; O125 9.70 1.10 14.85; O127 12.24 1.46 15.10; F136 9.34 2.66 16.86; Al144 10.94 2.20 16.20; N155 11.89 3.69 17.20; H156 11.22 4.44 17.40; H157 12.63 4.12 16.65; H158 12.33 3.44 18.09; N159 11.20 1.06 17.81; H160 10.74 1.52 18.59; H161 12.18 0.93 18.05; H162 10.74 0.14 17.74"}, {"state": "NH₃", "formula": "NH₃", "bader_charges_e": {"N1": -1.05}}, {"state": "the surface without its Al atom and 3 F", "formula": "Al₅₅O₇₀F₂₅", "other_starts_relaxed_by_dft_lie_higher_by_eV": [0.55, 0.56, 0.66, 0.76, 0.76, 0.93], "bonded_neighbours_Å": {"O125": "Al143 1.69, Al119 1.81, Al106 1.92", "O127": "Al144 1.74, Al113 1.78, Al106 1.87", "O121": "Al141 1.74, Al117 1.78, Al106 1.86", "Al141": "F147 1.64, F134 1.88, O133 1.74, O121 1.74", "Al143": "O125 1.69, O120 1.70, O129 1.71", "F148": "Al144 1.64", "Al119": "O133 1.77, O125 1.81, O88 1.90, O101 1.94, O98 2.00, F136 1.81", "F136": "Al119 1.81, Al110 1.83"}, "gap_eV": {"r²SCAN+rVV10": 5.66, "HSE06-D3(BJ)": 6.65}, "dipole_e_Å": 0.97, "positions_Å": "Al119 8.04 1.61 13.92; O121 10.47 3.60 14.77; O125 9.54 1.13 14.81; O127 12.18 1.55 14.78; F136 6.96 0.37 14.67; Al141 8.96 3.99 15.53; Al143 9.84 -0.53 15.00; F148 13.44 2.67 17.14"}, {"state": "AlF₃(NH₃)₂", "formula": "AlN₂H₆F₃", "bonded_neighbours_Å": {"Al1": "F4 1.69, F2 1.69, F3 1.69, N9 2.06, N5 2.07"}, "bader_charges_e": {"Al1": 2.6, "F2": -0.9, "F3": -0.9, "F4": -0.9, "N5": -1.18, "N9": -1.17}, "homo_lumo_gap_eV": {"r²SCAN+rVV10": 7.14, "HSE06-D3(BJ)": 7.84}, "positions_Å": "Al1 8.94 8.30 7.94; F2 8.36 9.24 9.22; F3 10.03 8.97 6.83; F4 8.43 6.70 7.76; N5 10.52 7.68 9.11; H6 11.39 7.74 8.61; H7 10.39 6.71 9.40; H8 10.59 8.25 9.95; N9 7.37 8.93 6.76; H10 6.57 9.18 7.33; H11 7.08 8.20 6.12; H12 7.63 9.75 6.21"}, {"state": "AlF₃", "formula": "AlF₃", "bonded_neighbours_Å": {"Al1": "F4 1.63, F3 1.63, F2 1.63"}, "bader_charges_e": {"Al1": 2.6, "F4": -0.87}}]}, "run_times": ["r²SCAN+rVV10 relaxation in our DFT code, with the learned potential PET-MAD choosing the steps, 35 runs (150 to 162 atoms): 44 to 509 s each on 16 vCPUs (AMD EPYC, AMD EPYC 9755, Intel Xeon, Intel Xeon 6975P-C).", "r²SCAN+rVV10 single point in our DFT code, with a search for lower electronic states, 34 runs (150 to 162 atoms): 54 to 254 s each on 16 vCPUs (AMD EPYC, AMD EPYC 9755, Intel Xeon, Intel Xeon 6975P-C).", "search for low forms with the learned potential PET-MAD and D3(BJ), 12 runs (150 to 162 atoms): 1,059 to 7,473 s each on 16 vCPUs (AMD EPYC).", "search for low forms with the learned potential PET-MAD and D3(BJ), 2 runs (154 atoms): 2,964 to 3,187 s each on 32 vCPUs (AMD EPYC, Intel Xeon).", "rev-vdW-DF2 single point in our DFT code, with a search for lower electronic states, 5 runs (150 to 162 atoms): 73 to 110 s each on 16 vCPUs (AMD EPYC, AMD EPYC 9755, Intel Xeon).", "RPBE single point in our DFT code, with a search for lower electronic states, 5 runs (150 to 162 atoms): 48 to 99 s each on 16 vCPUs (AMD EPYC, AMD EPYC 9755, Intel Xeon).", "HSE06-D3(BJ) single point in our DFT code, with a search for lower electronic states, 5 runs (150 to 162 atoms): 13 to 21 s each on one H100.", "ωB97M-V single point in our DFT code, with a search for lower electronic states, 5 runs (150 to 162 atoms): 31 to 36 s each on one H100.", "search for a molecule's low forms with the learned potential OrbMol-v2, 3 runs (4 to 12 atoms): 17 to 33 s each on 8 vCPUs (AMD EPYC).", "r²SCAN+rVV10 relaxation of a molecule in our DFT code, with the learned potential OrbMol-v2 choosing the steps, 3 runs (4 to 12 atoms): 13 to 33 s each on 16 vCPUs (AMD EPYC).", "r²SCAN+rVV10 single point of a molecule in our DFT code, with a search for lower electronic states, 3 runs (4 to 12 atoms): 29 to 55 s each on 8 vCPUs (AMD EPYC).", "rev-vdW-DF2 single point of a molecule in our DFT code, with a search for lower electronic states, 3 runs (4 to 12 atoms): 18 to 42 s each on 8 vCPUs (AMD EPYC).", "RPBE single point of a molecule in our DFT code, with a search for lower electronic states, 3 runs (4 to 12 atoms): 10 to 26 s each on 8 vCPUs (AMD EPYC).", "HSE06-D3(BJ) single point of a molecule in our DFT code, with a search for lower electronic states, 2 runs (4 atoms): 20 to 23 s each on 8 vCPUs (AMD EPYC).", "ωB97M-V single point of a molecule in our DFT code, with a search for lower electronic states, 2 runs (4 atoms): 63 to 68 s each on 8 vCPUs (AMD EPYC).", "HSE06-D3(BJ) single point of a molecule in our DFT code, with a search for lower electronic states (12 atoms): 14 s on one H100.", "ωB97M-V single point of a molecule in our DFT code, with a search for lower electronic states (12 atoms): 18 s on one H200."]}